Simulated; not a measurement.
{"formula": "Ba5GeBr5", "space_group": "C2/m", "property": "optical response and colour of a metal", "method": {"name": "r²SCAN+rVV10", "program": "dft", "known_error": "In our tests on 21 metals, its reflectance near 633 nm missed the measured one by 4 percentage points in the median, but by 19 to 28 in copper, TiN and AuAl₂, and in an earlier test by 38 in VN."}, "notes": ["The spectrum is that of independent particles, without local fields or spin–orbit coupling. The free electrons' damping isn't calculated, but taken as 0.1 eV. The transitions between bands are smeared by 0.1 eV, and their lifetimes, which would smooth peaks and dips, are left out.", "A reflectance is a flat surface's at normal incidence, and the colour is that of its mirror reflection in daylight. They and ε are means over polarisations. The film is free-standing and has that mean ε, and the sunlight is AM1.5G. The sphere is far smaller than the wavelength, and a value for a range is a mean over photon energy.", "The lowest plasmon is taken as the first energy at which ε₁ rises through zero with an ε₂ under 2, or under 5 if that zero is sharp. The strongest peak of energy loss can lie far higher."], "structure": {"cell": {"a": 14.828, "b": 6.604, "c": 9.41, "beta": 108.58}, "sites": [["Ba", "2a", 0, 0, 0], ["Ba", "4i", 0.3428, 0, 0.6783], ["Ba", "4i", 0.3413, 0, 0.1621], ["Ge", "2b", 0, 0.5, 0], ["Br", "2d", 0, 0.5, 0.5], ["Br", "4i", 0.1681, 0, 0.8283], ["Br", "4i", 0.1715, 0, 0.339]], "relaxed_in": "r²SCAN+rVV10", "starting_structure": "a calculated one from the Alexandria database"}, "values": {"unscreened_plasma_energy_of_free_electrons_eV": 2.04, "least_unscreened_plasma_energy_over_polarisations_eV": 1.88, "polarisation_of_plasmon_and_onset": "in the direction in which the crystal conducts best", "lowest_plasmon_eV": 0.88, "interband_onset_eV": null, "width_of_clear_window_above_plasmon_eV": 0.06, "reflectance_percent": {"450 nm": 12, "550 nm": 15, "633 nm": 17, "650 nm": 17}, "permittivity_at_633_nm": {"ε1": 2.5, "ε2": 3.2}, "interband_ε2": {"0.5 eV": 2.6, "0.75 eV": 1.7, "1 eV": 1.9, "1.25 eV": 3.1, "1.5 eV": 3.7, "2 eV": 3.1, "3 eV": 2.3, "5 eV": 2.4}, "colour_CIELAB": {"L*": 46, "a*": 1, "b*": 6, "C*": 6}, "sunlight_absorbed_by_an_opaque_piece_percent": 80, "daylight_through_a_10_nm_film_percent": 74, "width_of_hyperbolic_range_eV": 0.0, "absorption_of_a_small_sphere_in_water_um2_per_um3": {"400 to 700 nm": 15, "700 to 1350 nm": 9.1}, "mean_interband_ε2_from_800_to_2500_nm": 2.5}, "ground_state": {"method": "r²SCAN+rVV10", "program": "dft", "energy_above_hull_meV_per_atom": 30, "magnetic_order": "none"}, "notes_on_the_results": {"notes": ["The free electrons' plasma energy is 2.04 eV (2.3 along b, 1.9 at 32° from c and 1.9 at 51° from a). The plasmon is given for light polarised in the direction in which the crystal conducts best. With the transitions between bands, the lowest plasmon lies at 0.88 eV, where that polarisation's ε₁ rises through zero and ε₂, with the free electrons' part, is 1.5.", "Up to 8 eV, the mean ε₂ of the transitions between bands has a local peak of 3.7 at 1.6 eV. For light polarised in the direction in which the crystal conducts best, the ε₂ of the transitions between bands is already over 1 at 0.3 eV, the lowest energy that is looked at, so no onset is given. But it falls under 1 higher up. Counting only energies below 5 eV, it stays there longest from 0.41 eV, and that stretch ends at 0.93 eV. It stays under 1 from the plasmon up to 0.93 eV, which is a clear window of 0.06 eV, less than the transitions are smeared by.", "At 633 nm, depending on the polarisation, the reflectance runs from 15 to 19%, a contrast of 4 points.", "Between 0.5 and 5 eV, a small sphere of it in water absorbs with its most prominent peak at 0.73 eV, where its cross-section for each volume is 31 μm² per μm³ and ε is −3.5 + 1.6i for the polarisation that absorbs most. The sphere's plasmon needs ε₁ near −3.5 and a small ε₂.", "From 0.70 eV to 0.87 eV, ε₁ is negative for one polarisation and positive for another. But to count as hyperbolic it has to be larger in size than ε₂ in both, and no such range is 0.05 eV wide. Within that stretch it comes nearest at 0.76 eV, where ε is −2.6 + 1.5i along b and 1.4 + 4.6i at 10° from c."]}, "run_times": {"this_property": ["r²SCAN+rVV10 single point with independent-particle optics (11 atoms, 135 k-points, 190 bands, k·p interpolation between the k-points): 74 s on 16 vCPUs (Intel Xeon)."]}}